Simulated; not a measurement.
{"material": "amorphous La₄₀Zr₃₁Ti₂₉ oxide", "family": "optical oxide films and glasses", "design": {"base": "La", "second": "Ti", "second_percent": 29, "third": "Zr", "third_percent": 31, "fourth": null, "fourth_percent": 0}, "nominal_atomic_percent": {"La": 14.29, "O": 64.29, "Ti": 10.36, "Zr": 11.07}, "method": "One cell of this glass, which learned potentials quenched from the melt and DFT then relaxed. One cell's values scatter about the glass's. Springs kept the hot anions from pairing. So fast a quench leaves more disorder than a real glass has, and the composition may really crystallise or unmix. VASP then calculated the cells in r²SCAN+rVV10 at one k-point, without spin. A cell counts as relaxed if no force is over 0.15 eV/Å. A learned potential proposes how the ions follow a strain or a field, and directions in which it slides are pinned. That can leave one cell's modulus a fifth too high. The moduli are Voigt's averages, an upper bound. Neighbours are counted within 1.32 times the cation's usual distance to its three nearest anions, and their means are over the cations. The mean bond length averages each kind of bond's median. The formation energy is from the elements' crystals and molecules, whose runs had their own cutoff and k-meshes, with no correction. The electrons' responses are plain r²SCAN's. The spectrum is of independent electrons on a finer mesh, with the empty bands raised by HSE06's shift. Tauc's line is fitted where α is 30,000 to 200,000 per cm, and no gap is given where it ends well below the cells' lowest transitions. The index is at 633 nm, from ε∞ in a finite field, with that spectrum's dispersion.", "check_against_measurements": {"summary": "Against measurements on dense films and bulk glasses of oxides and oxynitrides, this method's mean error, and its root-mean-square error in a change, were: density 1% low and 5% (45 cases); Young's modulus 18% low and 21% (29 cases); index 1% high and 3% (34 cases); dielectric constant κ 3% low and 37% (76 cases); Tauc gap 13% low and 23% (31 cases, and 1 with no value). Over amorphous materials of all sorts, they were 1% high and 2% for 50 bond lengths, and 1% high and 13% for 53 coordination numbers. No formation energy or thermal conductivity was compared.", "properties": {"density": {"bar": "met", "least_change_taken_as_resolved": "12%"}, "Young's modulus": {"bar": "missed, with an error in a change of 21% (23% among films), against a bar of 11% and 64% for predicting no change", "least_change_taken_as_resolved": "26%"}, "refractive index": {"bar": "missed, with an error in a change of 4.1% among films, against a bar of 3.5% and 19% for predicting no change", "least_change_taken_as_resolved": "7%"}, "dielectric constant κ": {"bar": "missed, with an error in a change of 37% (45% among films), against a bar of 15% and 90% for predicting no change", "least_change_taken_as_resolved": "57%"}, "Tauc gap": {"bar": "missed, with an error in a change of 23%, against a bar of 9% and 39% for predicting no change", "least_change_taken_as_resolved": "26%"}, "mean bond length": {"bar": "missed, with an error in a change of 2.7% among films, against a bar of 2% and 22% for predicting no change", "least_change_taken_as_resolved": "4%"}, "mean coordination number": {"bar": "missed, with an error in a change of 13% (15% among films), against a bar of 10% and 69% for predicting no change", "least_change_taken_as_resolved": "17%"}}}, "known_limit": "In the comparison with measurements, five of nine films with much La or Zr had a calculated κ of 1.6 to 1.8 times the measured one, though two of LaLuO₃ had a third too little. So a rise in κ that comes from adding either may not be real.", "atoms_in_the_cell": {"La": 14, "O": 63, "Ti": 10, "Zr": 11}, "density_g_per_cm3": 5.489, "youngs_modulus_gpa": 93.345, "mean_coordination": 6.514, "mean_bond_length_angstrom": 2.253, "formation_energy_ev_per_atom": -3.63, "static_dielectric_constant": 26.02, "refractive_index": 2.165, "tauc_gap_ev": 4.678, "bulk_modulus_gpa": 101.573, "shear_modulus_gpa": 34.653, "electronic_dielectric_constant": 4.512, "hse06_gap_between_levels_at_gamma_ev": 4.812, "failures": [], "structure_from_the_learned_potential": {"cubic_cell_side_angstrom": 11.131, "positions_angstrom": {"La": [[3.83, 10.265, 3.15], [4.952, 3.377, 6.988], [10.688, 1.008, 8.071], [4.915, 3.831, 3.352], [2.964, 6.822, 4.064], [0.2, 3.568, 5.016], [6.643, 6.227, 8.983], [0.828, 8.447, 8.895], [8.92, 9.899, 3.738], [3.896, 3.004, 10.301], [9.059, 10.089, 10.65], [6.624, 7.021, 1.893], [0.447, 4.022, 0.203], [6.883, 0.036, 7.741]], "O": [[5.254, 7.871, 7.469], [8.687, 4.726, 8.986], [7.152, 2.427, 7.644], [8.837, 3.189, 0.462], [5.926, 3.982, 9.404], [5.625, 9.822, 9.323], [8.388, 0.815, 5.843], [8.893, 3.369, 4.449], [9.794, 3.162, 6.875], [6.612, 3.65, 5.385], [4.426, 8.562, 4.636], [1.03, 1.632, 0.571], [4.841, 7.543, 10.364], [8.288, 5.353, 2.799], [0.872, 5.789, 4.273], [7.5, 6.585, 6.465], [8.467, 7.685, 9.084], [7.3, 8.28, 3.771], [2.802, 7.082, 8.724], [1.536, 6.811, 1.794], [4.441, 2.687, 1.382], [1.993, 8.699, 11.093], [3.224, 4.234, 8.321], [0.88, 10.289, 7.074], [10.157, 5.764, 0.874], [11.043, 5.791, 9.627], [5.967, 6.045, 4.218], [9.421, 1.413, 2.59], [3.325, 3.445, 5.045], [11.112, 10.843, 4.241], [0.262, 10.6, 9.838], [2.949, 9.79, 8.726], [2.676, 4.912, 11.043], [10.387, 8.154, 10.937], [4.29, 5.884, 1.997], [2.395, 1.278, 9.216], [7.279, 9.053, 0.642], [10.298, 10.304, 1.589], [9.203, 10.033, 8.105], [1.681, 8.8, 3.647], [3.807, 5.788, 6.216], [4.433, 8.516, 1.584], [3.997, 0.084, 0.185], [6.91, 2.695, 2.443], [10.173, 7.961, 2.762], [10.681, 3.836, 2.55], [4.27, 1.378, 3.802], [10.286, 8.605, 5.541], [5.946, 10.968, 1.948], [9.717, 5.877, 4.946], [7.694, 6.23, 11.08], [6.364, 1.682, 10.774], [7.296, 9.345, 6.221], [1.429, 1.963, 3.596], [4.594, 1.028, 7.106], [1.622, 7.715, 6.14], [0.813, 5.084, 6.902], [11.05, 3.215, 9.16], [2.647, 10.85, 5.255], [1.726, 10.581, 1.772], [1.659, 1.813, 6.477], [10.328, 6.881, 7.449], [8.682, 1.16, 9.392]], "Ti": [[10.453, 4.639, 8.272], [8.209, 2.539, 6.042], [5.893, 1.565, 1.384], [2.772, 1.708, 4.786], [2.594, 5.681, 7.479], [9.454, 6.579, 10.521], [4.275, 8.46, 8.8], [8.841, 3.105, 2.322], [0.998, 9.739, 5.23], [0.059, 6.849, 5.833]], "Zr": [[0.667, 8.74, 1.656], [7.785, 2.93, 9.804], [3.17, 6.76, 0.536], [2.741, 0.304, 7.437], [10.358, 5.992, 2.876], [5.416, 9.688, 0.248], [7.79, 5.255, 4.794], [6.092, 7.87, 5.412], [8.844, 8.315, 7.161], [2.053, 11.056, 10.807], [0.249, 0.861, 2.286]]}}, "structure_relaxed_by_dft": {"cubic_cell_side_angstrom": 11.029, "positions_angstrom": {"La": [[3.72, 10.228, 3.137], [4.889, 3.366, 6.925], [10.612, 1.001, 8.026], [4.801, 3.847, 3.328], [2.987, 6.773, 4.011], [0.215, 3.492, 4.968], [6.587, 6.183, 8.85], [0.878, 8.328, 8.776], [8.463, 10.007, 3.305], [3.871, 2.982, 10.193], [8.933, 9.882, 10.393], [6.553, 6.867, 1.86], [0.5, 3.987, 0.191], [6.774, 0.003, 7.585]], "O": [[5.262, 7.957, 7.474], [8.638, 4.728, 8.916], [7.089, 2.368, 7.55], [8.751, 3.212, 0.408], [5.865, 3.966, 9.241], [5.688, 9.813, 9.405], [8.105, 0.771, 5.571], [8.816, 3.329, 4.373], [9.693, 3.06, 6.799], [6.537, 3.618, 5.303], [4.338, 8.537, 4.668], [1.051, 1.625, 0.541], [4.931, 7.53, 10.405], [8.243, 5.279, 2.735], [0.932, 5.72, 4.242], [7.425, 6.487, 6.415], [8.411, 7.709, 8.99], [7.193, 8.173, 3.742], [2.93, 6.989, 8.82], [1.445, 6.727, 1.775], [4.303, 2.679, 1.402], [2.032, 8.615, 10.994], [3.149, 4.198, 8.222], [0.919, 10.155, 7.017], [10.046, 5.698, 0.83], [0.003, 5.729, 9.506], [5.887, 5.982, 4.152], [9.204, 1.399, 2.476], [3.144, 3.531, 4.966], [10.819, 10.798, 4.155], [0.299, 10.472, 9.77], [2.973, 9.742, 8.738], [2.677, 4.881, 10.928], [10.359, 8.045, 10.807], [4.216, 5.832, 1.98], [2.439, 1.262, 9.151], [7.327, 9.011, 0.883], [10.11, 10.241, 1.469], [9.198, 9.965, 7.907], [1.589, 8.708, 3.696], [4.046, 5.769, 6.282], [4.38, 8.446, 1.682], [4.011, 0.084, 0.427], [6.782, 2.777, 2.384], [10.009, 7.893, 2.702], [10.603, 3.751, 2.491], [4.285, 1.434, 3.842], [10.395, 8.439, 5.576], [6.034, 10.894, 2.101], [9.676, 5.792, 4.875], [7.62, 6.168, 10.923], [6.248, 1.741, 10.723], [7.239, 9.225, 6.135], [1.416, 1.89, 3.538], [4.555, 0.984, 6.989], [1.766, 7.347, 6.362], [0.832, 4.945, 6.846], [10.928, 3.14, 9.111], [2.549, 10.804, 5.17], [1.622, 10.463, 1.763], [1.623, 1.818, 6.451], [10.155, 6.667, 7.373], [8.55, 1.087, 9.318]], "Ti": [[10.398, 4.568, 8.169], [8.086, 2.476, 5.908], [5.762, 1.573, 1.426], [2.742, 1.731, 4.755], [2.666, 5.732, 7.407], [9.384, 6.448, 10.357], [4.322, 8.463, 8.856], [8.72, 3.145, 2.248], [0.832, 9.717, 5.099], [0.146, 6.656, 5.844]], "Zr": [[0.544, 8.658, 1.561], [7.698, 2.883, 9.684], [3.121, 6.731, 0.493], [2.709, 0.278, 7.349], [10.343, 5.961, 2.826], [5.456, 9.609, 0.413], [7.735, 5.206, 4.726], [5.994, 7.764, 5.387], [8.818, 8.237, 7.007], [2.075, 10.931, 10.719], [0.161, 0.895, 2.216]]}}, "run_times": ["melt and quench on the learned potential PET-MAD-S 1.6 (with VASP's single points, to correct its pressure), 6 runs (98 to 101 atoms): 9,253 to 28,513 s each on 4 vCPUs (AMD EPYC).", "r²SCAN+rVV10 relaxation in VASP, 6 runs (98 to 101 atoms): 583 to 2,327 s each on 16 vCPUs (AMD EPYC, Intel Xeon).", "r²SCAN response to a field in VASP, 4 runs (98 to 101 atoms): 2,207 to 5,908 s each on 16 vCPUs (AMD EPYC).", "r²SCAN+rVV10 force constants in VASP, 4 runs (98 to 101 atoms): 856 to 2,237 s each on 16 vCPUs (AMD EPYC, Intel Xeon).", "r²SCAN+rVV10 elastic constants in VASP, 6 runs (98 to 101 atoms): 1,420 to 4,365 s each on 16 vCPUs (AMD EPYC, Intel Xeon).", "HSE06 levels in VASP, 4 runs (98 to 101 atoms): 242 to 692 s each on 16 vCPUs (AMD EPYC, Intel Xeon).", "r²SCAN optical spectrum in VASP, 4 runs (98 to 101 atoms): 694 to 1,400 s each on 16 vCPUs (AMD EPYC, Intel Xeon)."]}